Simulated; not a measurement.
{"formula": "Rb5Li6B11O22", "space_group": "C2", "property": "relaxed structure and ground state", "method": {"name": "r²SCAN", "program": "dft", "in_general": "The crystal is relaxed with density functional theory in a plane-wave PAW code, using r²SCAN, a meta-GGA functional, with spin. DFT starts from a learned potential's guess (PET-MAD or PET-OMat) where that lies near the starting structure, and from the starting structure too where the guess goes far. A few collinear magnetic orders are tried wherever a moment survives, and the relaxation keeps the starting symmetry unless such an order lowers it. All this is at 0 K, for perfectly ordered crystals, without zero-point energy, spin–orbit coupling, a Hubbard U or long-range dispersion forces."}, "values": {"volume_Å3_per_atom": 12.37, "density_g_per_cm3": 2.87, "formation_energy_eV_per_atom": -2.505, "cohesive_energy_eV_per_atom": 5.77, "band_gap_eV": 4.99, "least_direct_gap_eV": 5.13, "magnetic_order": "none"}, "structure": {"cell": {"a": 11.636, "b": 7.111, "c": 13.756, "beta": 106.98}, "sites": [["Rb", "2a", 0, 0, 0], ["Rb", "4c", 0.1795, 0.145, 0.7873], ["Rb", "4c", 0.2019, 0.3383, 0.4112], ["Li", "4c", 0.0805, 0.5249, 0.5946], ["Li", "4c", 0.2084, 0.3115, 0.046], ["Li", "4c", 0.2254, 0.6758, 0.7678], ["B", "2b", 0, 0.1488, 0.5], ["B", "4c", 0.0053, 0.8547, 0.4093], ["B", "4c", 0.0127, 0.7161, 0.7654], ["B", "4c", 0.0485, 0.4173, 0.164], ["B", "4c", 0.1457, 0.5602, 0.9257], ["B", "4c", 0.1572, 0.9091, 0.3162], ["O", "2b", 0, 0.3376, 0.5], ["O", "2b", 0, 0.7477, 0.5], ["O", "4c", 0.0462, 0.0453, 0.5892], ["O", "4c", 0.0517, 0.5333, 0.2454], ["O", "4c", 0.0629, 0.4119, 0.9144], ["O", "4c", 0.0633, 0.75, 0.6813], ["O", "4c", 0.07, 0.8637, 0.2253], ["O", "4c", 0.1181, 0.7105, 0.8587], ["O", "4c", 0.1305, 0.8771, 0.4067], ["O", "4c", 0.1408, 0.3125, 0.1587], ["O", "4c", 0.2362, 0.4805, 0.6831], ["O", "4c", 0.2504, 0.0558, 0.0012]], "relaxed_in": "r²SCAN", "starting_structure": "a measured one from the Crystallography Open Database", "before_relaxation": {"space_group": "C2", "cell": {"a": 11.625, "b": 7.101, "c": 13.744, "beta": 106.87}, "sites": [["Rb", "2a", 0, 0, 0], ["Rb", "4c", 0.1758, 0.1466, 0.7871], ["Rb", "4c", 0.2034, 0.3501, 0.4114], ["Li", "4c", 0.0799, 0.5226, 0.5963], ["Li", "4c", 0.2077, 0.3151, 0.0458], ["Li", "4c", 0.2266, 0.6755, 0.7673], ["B", "2b", 0, 0.1541, 0.5], ["B", "4c", 0.0058, 0.8561, 0.4099], ["B", "4c", 0.0134, 0.7168, 0.7655], ["B", "4c", 0.048, 0.4195, 0.1646], ["B", "4c", 0.1471, 0.5635, 0.9269], ["B", "4c", 0.1573, 0.9113, 0.3168], ["O", "2b", 0, 0.3392, 0.5], ["O", "2b", 0, 0.7504, 0.5], ["O", "4c", 0.0457, 0.0479, 0.5894], ["O", "4c", 0.0498, 0.5354, 0.2453], ["O", "4c", 0.0629, 0.416, 0.9139], ["O", "4c", 0.0642, 0.7543, 0.6813], ["O", "4c", 0.0698, 0.8657, 0.225], ["O", "4c", 0.1184, 0.7156, 0.8587], ["O", "4c", 0.1306, 0.8768, 0.4061], ["O", "4c", 0.14, 0.3174, 0.1591], ["O", "4c", 0.2362, 0.4804, 0.6836], ["O", "4c", 0.2495, 0.0596, 0.0011]]}}, "measured": ["Measured at 153 K: a = 11.625 Å, b = 7.101 Å, c = 13.744 Å and β = 106.87° (Yang et al., Crystal Growth & Design, 2011; COD 4500907). The relaxed volume is 0.3% larger. In the measured cell, the relaxed fractional coordinates put every atom within 0.07 Å of its measured place."], "notes_on_the_results": {"notes": ["Relaxed Rb₅Li₆B₁₁O₂₂: space group C2, 44 atoms in the primitive cell, 12.37 Å³ per atom, 2.87 g/cm³", "Neighbours: Rb1 and Rb2 have 10 O at 2.81 to 3.49 Å and 2 Li at 3.21 to 3.40 Å [more O from 3.79 Å]. Rb3 has 9 O at 2.70 to 3.39 Å and 1 Li at 3.06 Å [1 more O at 3.56 Å]. Li1 has 4 O at 1.89 to 2.09 Å [LiO₄, with angles of 71 to 147°]. Li2 has 5 O at 1.93 to 2.21 Å. Li3 has 4 O at 1.84 to 2.02 Å [LiO₄, with angles of 72 to 133°]. B1, B4, B5 and B6 have 3 O at 1.33 to 1.42 Å. B2 and B3 have 4 O at 1.46 to 1.49 Å. O1, O10, O11 and O12 have 1 B at 1.33 to 1.34 Å, 2 Li at 1.84 to 2.02 Å and 2 Rb at 2.88 to 3.21 Å. O2 and O6 have 2 B at 1.46 to 1.48 Å (118 to 121° apart) and 2 Li at 1.99 to 2.09 Å. O3, O4 and O9 have 2 B at 1.38 to 1.49 Å (116 to 123° apart) and 2 Rb (1 at 2.70 to 2.81 and 1 at 3.28 to 3.38 Å). O5 has 2 B at 1.41 and 1.42 Å (120° apart), 1 Li at 2.21 Å and 2 Rb at 3.14 and 3.32 Å. O7 has 2 B at 1.40 and 1.46 Å (114° apart) and 3 Rb (1 at 3.12, 1 at 3.35 and 1 at 3.49 Å). O8 has 2 B at 1.39 and 1.49 Å (124° apart), 2 Li at 2.02 and 2.18 Å and 2 Rb at 3.38 and 3.39 Å. The shortest Li–B distance is 2.39 Å, Li–Li 2.63 Å and Rb–B 3.24 Å.", "Formation energy: −2.505 eV per atom, from bcc Rb (space group Im-3m), bcc Li (space group Im-3m), α-rhombohedral B (space group R-3m) and O₂ molecules.", "Magnetism: no moments survive from a start with parallel spins.", "Band gap (r²SCAN): 4.99 eV, indirect, from a point near k = (0, 0.67, 0) to Γ. The least direct gap is 5.13 eV, at Γ. Here k is in the reciprocal axes of the conventional cell."]}, "run_times": {"this_calculation": ["The learned potential PET-MAD, first guess at the structure, which DFT may not use (44 atoms): 37 s on 4 vCPUs (Intel Xeon).", "r²SCAN single point, 2 runs (44 atoms): 21 s (72 k-points) and 25 s (24 k-points, spin-polarised) on 16 vCPUs.", "r²SCAN relaxation (44 atoms, 24 k-points, 7 steps): 32 s on 16 vCPUs (Intel Xeon).", "r²SCAN single point with band energies, 2 runs (44 atoms, 24 k-points): 15 s (bands at 15 k-points) and 1.9 min (bands at 53 k-points) on 16 vCPUs (AMD EPYC).", "Together these used 58 vCPU-minutes."]}}